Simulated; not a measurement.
{"formula": "KNbMoO6", "space_group": "P3", "property": "effective masses", "method": {"name": "r²SCAN without spin–orbit coupling or phonons, as the bare bands' conductivity masses, averaged over each edge's carriers at 300 K", "program": "The DFT code and BoltzTraP2 26.3.1"}, "notes": ["A carrier's mass is the harmonic mean over directions.", "The distance to the next band is the least at one k-point, among the states within 0.1 eV of the edge.", "Values are capped at 50 mₑ. A heavier mass is only rough, and the interpolation's noise can make it far too light.", "The remaining notes are on the crystal's structure and ground state.", "In a wide-gap oxide of Ti, V, Nb, Ta, Mo or W, the gap in r²SCAN is typically 0 to 15% below the measured edge of absorption, by our tests."], "caution": "Some of these results are doubtful; see the notes after them.", "structure": {"cell": {"a": 5.273, "c": 5.829}, "sites": [["K", "1a", 0, 0, 0], ["Nb", "1b", "1/3", "2/3", 0.4422], ["Mo", "1c", "2/3", "1/3", 0.5413], ["O", "3d", 0.3959, 0.0041, 0.6834], ["O", "3d", 0.4012, 0.3855, 0.3065]], "relaxed_in": "r²SCAN", "starting_structure": "a calculated one from the Alexandria database"}, "values": {"electron_mass_mₑ": 5.7, "electron_masses_by_direction_mₑ": {"in the ab plane": 3.9, "along c": "over 50"}, "electron_density_of_states_mass_mₑ": 14, "effective_density_of_conduction_states_at_300_K_per_cm3": 1.3e+21, "conduction_bottom_at": "M", "distance_to_the_next_conduction_band_eV": 0.11, "hole_mass_mₑ": 9.7, "hole_masses_by_direction_mₑ": {"in the ab plane": 7.6, "along c": 21}, "hole_density_of_states_mass_mₑ": 21, "effective_density_of_valence_states_at_300_K_per_cm3": 2.4e+21, "valence_top_at": "Γ", "distance_to_the_next_valence_band_eV": 0.0}, "ground_state": {"method": "r²SCAN", "program": "dft", "energy_above_hull_meV_per_atom": 48, "magnetic_order": "none"}, "notes_on_the_results": {"notes": ["Electrons, whose edge lies at M: 3.88 mₑ in the ab plane and 110 along c, with a harmonic mean of 5.71. Their density-of-states mass, with all bands and valleys, is 14.0 mₑ. At the edge's own wavevector, the next band lies 0.31 eV higher. Among the states within 0.1 eV of the edge, that vertical distance falls to about 0.11 eV."], "on_the_method": {"known_error": "We have no test on bands as narrow as its electrons' and holes', whose masses depend strongly on the functional, and whose real carriers often hop as small polarons."}}, "run_times": {"this_property": ["r²SCAN single point with band energies, 3 runs (9 atoms, 81 k-points): from 9 s (bands at 1 k-point) to 20 s (bands at 78 k-points) on 4 vCPUs (Intel Xeon), summing to 41 s.", "r²SCAN single point with band energies, 3 runs (9 atoms, 81 k-points): from 12 s to 18 s (both of those: bands at 320 k-points) on 16 vCPUs (Intel Xeon), summing to 46 s.", "BoltzTraP2, band interpolation and Boltzmann transport (9 atoms, 8 bands, 448 irreducible k-points): 9 s on 4 vCPUs (AMD EPYC).", "Together these used 16 vCPU-minutes."]}}